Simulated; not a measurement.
{"formula": "BaAgSb", "space_group": "I4_1md", "property": "spin–orbit splittings at the band edges", "method": {"name": "r²SCAN with spin–orbit coupling", "program": "dft", "known_error": "In our tests on 11 semiconductors with no atom heavier than tellurium, r²SCAN's split-off energies were typically 5% under the measured ones (in Carrier and Wei, arXiv:cond-mat/0403409), while its gaps are usually too narrow, and its spin splittings have had only one test against measurement (Sakano et al., arXiv:1205.3005)."}, "notes": ["The bands, and so the gap, were made self-consistent with spin–orbit coupling, with no atom moved.", "Coordinates of k are in the reciprocal axes of the conventional cell."], "caution": "Some of these results are doubtful; see the notes after them.", "structure": {"cell": {"a": 4.76, "c": 16.672}, "sites": [["Ba", "4a", 0, 0, 0], ["Ag", "4a", 0, 0, 0.4163], ["Sb", "4a", 0, 0, 0.5827]], "relaxed_in": "r²SCAN+rVV10", "starting_structure": "a calculated one from the Alexandria database"}, "values": {"r²SCAN_gap_without_the_coupling_eV": 0.4, "r²SCAN_gap_with_the_coupling_eV": 0.39, "valence_top_at": "near k = (0.39, 0, 1)", "conduction_bottom_at": "Γ", "valence_spin_splitting_meV": 17, "conduction_spin_splitting_meV": 0, "conduction_spin_splitting_coefficient_α_eV_Å": 0.29}, "ground_state": {"method": "r²SCAN+rVV10", "program": "dft", "energy_above_hull_meV_per_atom": 48, "magnetic_order": "none"}, "notes_on_the_results": {"notes": ["r²SCAN's gap with the coupling, 0.39 eV, is well under HSE06's with spin–orbit coupling, 0.68, which can make the spin splittings many times too large.", "Without the coupling, neither edge is a threefold level that lies clear of the other bands, so no split-off energy is given.", "Spins at the valence edge: the band's two branches lie 17 meV apart. The edge is a valley away from the k-points at which time reversal makes them meet, so it has no linear coefficient. Of such points the band comes nearest to the edge at the zone-boundary point k = (0.5, 0, 0.5), 86 meV lower, near which its branches part by 2αk, with α of 0.10 eV Å along [0 1 0], 0.06 along [1 0 −1], and next to nothing at right angles to both.", "Spins at the conduction edge: the band's two branches lie within 1 meV of each other. Near Γ they part by 2αk, with a linear coefficient α of 0.29 eV Å across [0 0 1] and next to nothing along it. The spins circle round the point at right angles to k, in Rashba's pattern. Their component along any one axis makes up at most 50% of their squared length, with each direction of k weighted by its splitting squared. Rashba's pattern makes up 100% of the spins' squared length, with the same weights.", "The remaining notes are on the crystal's structure and ground state.", "The crystal lies 48 meV per atom above another structure of this formula, one from the Materials Project in space group P6_3/mmc.", "In r²SCAN+rVV10, a gap as narrow as this crystal's is often half the real one, or less."]}, "run_times": {"this_property": ["r²SCAN single point, 2 runs (6 atoms): 7 s (75 k-points) and 11 s (243 k-points) on 4 vCPUs (AMD EPYC).", "r²SCAN single point with band energies, 3 runs (6 atoms, 147 k-points): from 8 s (bands at 32 k-points) to 19 s (bands at 66 k-points) on 4 vCPUs (AMD EPYC), summing to 40 s.", "r²SCAN+SOC single point with band energies (6 atoms, 72 k-points, with a search for the band edges over many further k-points): 22 s on 16 vCPUs (AMD EPYC).", "Together these used 9.7 vCPU-minutes."]}}